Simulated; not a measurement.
{"formula": "Ca2Ni4Ga3Ge", "space_group": "P-4m2", "property": "Bader charges", "method": {"name": "r²SCAN, with Bader's analysis of the density", "program": "our DFT code", "known_error": "In our tests on over 100 crystals, our DFT code's and VASP's mean charges of an element differed by 0.01 e in the median, and by about 0.3 e at most, in perchlorates, where our DFT code's match a calculation with all the electrons."}, "notes": ["Sites are numbered by element in the order of the structure's list, and are given only where an element's atoms differ by 0.05 e or more.", "A Bader charge is not an oxidation state: in a salt it's usually smaller, and in an alloy it also counts how the atoms share the space.", "Our own script averages the atoms' charges, and gives any maximum of the density on a bond between two like atoms of a non-metal or metalloid to those atoms.", "Electrons between the atoms, as in an electride, count as an atom's unless the density has a maximum there."], "caution": "The crystal's structure or ground state is in some doubt; see the notes after the results.", "values": {"mean_charges_e": {"Ca": 1.4, "Ni": -0.57, "Ga": -0.08, "Ge": -0.3}, "charges_of_unlike_sites_e": {"Ni1": -0.48, "Ni2": -0.48, "Ni3": -0.66, "Ga1": 0.08, "Ga2": -0.16}, "mean_basin_volumes_Å3": {"Ca": 13.2, "Ni": 16.6, "Ga": 17.3, "Ge": 18.9}}, "structure": {"cell": {"a": 4.127, "c": 9.599}, "sites": [["Ca", "2g", 0, 0.5, 0.2473], ["Ni", "1a", 0, 0, 0], ["Ni", "1b", 0.5, 0.5, 0], ["Ni", "2g", 0, 0.5, 0.6271], ["Ga", "1c", 0.5, 0.5, 0.5], ["Ga", "2g", 0, 0.5, 0.8762], ["Ge", "1d", 0, 0, 0.5]], "relaxed_in": "r²SCAN", "starting_structure": "a calculated one from the Alexandria database"}, "ground_state": {"method": "r²SCAN", "program": "our DFT code", "energy_above_hull_meV_per_atom": 59, "magnetic_order": "ferromagnetic"}, "notes_on_the_results": {"notes": ["The remaining notes are on the crystal's structure and ground state.", "DFT often gives a metal weak moments that the real one lacks, so this one's may not be real."]}, "run_times": {"this_property": ["Our DFT code, r²SCAN single point with Bader charges (10 atoms, 576 k-points, spin-polarised): 43 s on 16 vCPUs (AMD EPYC)."]}}